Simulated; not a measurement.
{"formula": "Y6ZnSb2", "space_group": "P-62m", "property": "magnetic ground state among collinear orders", "method": {"name": "r²SCAN+rVV10", "program": "dft", "known_error": "On metals with no moment on V to Ni or in an f shell in our tests, it told rightly whether a magnet has a net moment or is an antiferromagnet in 4 of 7, gave moments to 7 of 18 that have no magnetic order, and made weak magnets' moments several times too large. Its competing phases and elements may have used any of our builds. Put on one zero, their energies agreed within 0.13 meV per atom in nine of ten, but about one magnetic run in fifty ended in another state."}, "notes": ["The moments are spins alone, and a site's is that within a sphere whose radius is about 0.4 of its atom's shortest bond.", "A label such as Y1 counts that element's sites, in the structure's order.", "The values with spin–orbit coupling rest on a further run, with no atom moved and the spins started along c. All the others leave it out.", "The polarisation is averaged over about 0.1 eV.", "r²SCAN+rVV10 can give a metal moments that are too large, or that the real one lacks, and can choose the wrong order."], "caution": "Some of these results are doubtful; see the notes after them.", "values": {"magnetic_order": "ferromagnetic", "kind_of_order_is_decided_in_this_method": true, "net_moment_μB_per_formula_unit": 6.08, "magnetisation_T": 0.28, "site_moments_μB": {"Y1": 0.49, "Y2": 0.37}, "spin_polarisation_at_fermi_level_percent": 34, "with_spin_orbit": {"sizes_of_spin_moments_μB": {"Y": {"from": 0.37, "to": 0.49}}, "net_spin_moment_μB_per_formula_unit": 6.08}, "without_it_on_the_same_k_points": {"sizes_of_spin_moments_μB": {"Y": {"from": 0.37, "to": 0.49}}, "net_spin_moment_μB_per_formula_unit": 6.08}, "list_of_orders": [{"order": "parallel spins", "energy_meV_per_magnetic_atom": 0}, {"order": "spins opposed in none of the Y1–Y2 pairs at 3.56 Å, none of the Y2–Y2 pairs at 4.27 Å and 2/3 of the bridged Y2–Y2 pairs at 5.49 Å (0.3 μB on only 2/3 of the Y)", "energy_meV_per_magnetic_atom": 29}, {"order": "spins opposed in none of the Y1–Y2 pairs at 3.56 Å, none of the Y2–Y2 pairs at 4.27 Å and 1/3 of the Y1–Y1 pairs at 4.29 Å (0.3 μB on only 2/3 of the Y)", "energy_meV_per_magnetic_atom": 36}]}, "structure": {"cell": {"a": 8.203, "c": 4.271}, "sites": [["Y", "3f", 0.4104, 0, 0], ["Y", "3g", 0.7572, 0, 0.5], ["Zn", "1a", 0, 0, 0], ["Sb", "2d", "1/3", "2/3", 0.5]], "relaxed_in": "r²SCAN+rVV10", "starting_structure": "a calculated one from the Alexandria database"}, "ground_state": {"method": "r²SCAN+rVV10", "program": "dft", "energy_above_hull_meV_per_atom": 0}, "notes_on_the_results": {"notes": ["By their coarse meshes of k-points, the list's energies can be several meV off.", "This is the lowest state found from 11 collinear starts. The list's distances and energies, per Y, are from rougher runs with fewer k-points, on the structure relaxed from parallel spins. With the two compared states relaxed and with the full k-points, the best other state lies 25 meV per Y higher. The list leaves out further states, from +45 up."]}}